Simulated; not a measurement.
{"formula": "La6SiSe3S2", "space_group": "C2/m", "property": "surface energy and work function", "of": {"face": "(0 0 1)", "terminations": ["S, with La at 0.76 Å, Se at 1.37 Å and La at 1.99 Å beneath it as cut", "La, with Se at 0.62 Å, La at 1.28 Å and Si at 2.03 Å beneath it as cut"]}, "method": {"name": "r²SCAN+rVV10 on a slab", "program": "dft", "known_error": "In our r²SCAN tests, work functions were 0.2 eV too low on average and up to 0.7 (37 faces of 16 crystals), and five elements' mean surface energies within 21% of measurement; compounds' are untested."}, "notes": ["The surface stress is rough: in our test on one face of a metal, it went from 0.8 to 1.9 N/m with the mesh and the thickness.", "The slab's two sides differ, so its energy and stress are their means, and any pair of numbers is in the order of the terminations.", "The slab is bare and stoichiometric. A learned potential (PET-OMat) chose its cut and starting positions, from which r²SCAN+rVV10 relaxed it, with its middle held. A reconstruction may have been missed, and no other thickness was tried."], "structure": {"cell": {"a": 18.692, "b": 4.268, "c": 8.563, "beta": 104.11}, "sites": [["La", "4i", 0.1633, 0, 0.0901], ["La", "4i", 0.1697, 0, 0.5742], ["La", "4i", 0.4968, 0, 0.7561], ["Si", "2a", 0, 0, 0], ["Se", "2c", 0, 0, 0.5], ["Se", "4i", 0.3333, 0, 0.1693], ["S", "4i", 0.332, 0, 0.6654]], "relaxed_in": "r²SCAN+rVV10", "starting_structure": "a calculated one from the Alexandria database", "slab": {"atoms": 24, "thickness_A": 16.6, "surface_cell": {"a": 4.27, "b": 9.59, "gamma": 77.1}}}, "values": {"mean_surface_energy_J_per_m2": 1.19, "work_function_eV": [3.25, 2.74], "mean_tensile_surface_stress_averaged_over_directions_N_per_m": 0.3, "outer_atoms_move_out_from_slab_middle_A": [{"S": -0.19}, {"La": -0.1}]}, "ground_state": {"method": "r²SCAN+rVV10", "program": "dft", "energy_above_hull_meV_per_atom": 18, "magnetic_order": "none"}, "notes_on_the_results": {"notes": ["The cut breaks 10.0 La–Se (3.07 Å) and 7.5 La–S (2.98 to 2.99 Å) bonds per nm², for the two new faces together.", "Another cut of this face gives 1.2 J/m², as the mean of its two sides.", "Another cut of this face gives 1.28 J/m²."]}, "run_times": {"this_property": ["The learned potential PET-OMat, first guess at the structure, which DFT may not use (12 atoms): 12 s on 4 vCPUs (AMD EPYC).", "The learned potential PET-OMat, screening and relaxations of candidate slabs, 3 runs (at most 112 atoms): from 31 s (1 face) to 3.2 min (17 faces) on 16 vCPUs, summing to 4.7 min.", "r²SCAN+rVV10 relaxation in a fixed cell, 5 runs (cell with vacuum): from 25 s (24 atoms, 45 k-points, 5 steps) to 4.2 min (48 atoms, 18 k-points, 5 steps) on 16 vCPUs, summing to 8.4 min.", "r²SCAN+rVV10 single point, 9 runs: from 24 s (24 atoms, 91 k-points, cell with vacuum) to 4.0 min (48 atoms, 39 k-points, cell with vacuum) on 16 vCPUs, summing to 15 min.", "Together these used 7.5 vCPU-hours.", "These runs were for 5 cuts of its faces together."]}}